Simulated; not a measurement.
{"formula": "Ba5As2O2", "space_group": "Fmmm", "property": "band gap under pressure", "method": {"name": "r²SCAN+rVV10, from cells of slightly less and more volume with the shape and atoms relaxed, at 0 K", "program": "dft", "known_error": "In our tests of r²SCAN on nine mostly stiff crystals without moments, the gap's dE/d ln V was on average 1.0 eV from the measured one and its dE/dP 7 meV per GPa, though a soft crystal's error per GPa can be many times that."}, "caution": "Some of these results are doubtful; see the notes after them.", "structure": {"cell": {"a": 10.303, "b": 10.439, "c": 21.381}, "sites": [["Ba", "8f", 0.25, 0.25, 0.25], ["Ba", "8h", 0, 0.1749, 0], ["Ba", "8i", 0, 0, 0.2383], ["Ba", "16n", 0.2251, 0, 0.3911], ["As", "16m", 0, 0.2343, 0.3565], ["O", "8d", 0.25, 0, 0.25], ["O", "8g", 0.1747, 0, 0]], "relaxed_in": "r²SCAN+rVV10", "starting_structure": "a calculated one from the Alexandria database"}, "values": {"gap_slope_with_pressure_meV_per_GPa": 11.9, "gap_slope_with_log_volume_eV": -0.49, "least_direct_gap_slope_with_log_volume_eV": -0.56, "hydrostatic_bulk_modulus_GPa": 41.3}, "ground_state": {"method": "r²SCAN+rVV10", "program": "dft", "energy_above_hull_meV_per_atom": 31, "band_gap_eV": 0.9, "magnetic_order": "none"}, "notes_on_the_results": {"notes": ["With 2% less and more volume (steps of 0.02 in ln V), and the shape and atoms relaxed, the pressure changes by +0.86 and −0.79 GPa, which is a bulk modulus of 41.3 GPa. Each 1% of volume changes a by 0.37%, b by 0.39% and c by 0.24%.", "The r²SCAN+rVV10 gap changes by +9 meV when squeezed and by −10 meV when stretched, so dE/d ln V is −0.49 eV and dE/dP is 11.9 meV per GPa.", "The least direct gap changes by +11 meV when squeezed and by −11 meV when stretched, so its dE/d ln V is −0.56 eV and its dE/dP is 13.5 meV per GPa.", "A slope of under 1 eV in the volume is within the method's error, so even its sign is unsure.", "The remaining notes are on the crystal's structure and ground state.", "Another structure of this formula, one from OQMD in space group Ima2, lies 10 meV per atom below the crystal.", "At its size, the gap in r²SCAN+rVV10 is typically 20 to 40% too narrow, by our tests, and can be under half the real one."]}, "run_times": {"this_property": ["r²SCAN+rVV10 relaxation in a fixed cell, 6 runs (18 atoms, 75 k-points): from 15 s (2 steps) to 29 s (5 steps) on 16 vCPUs (AMD EPYC), summing to 2.1 min.", "r²SCAN+rVV10 single point with band energies, 3 runs (18 atoms, 45 k-points, bands at 20 k-points): 10 to 15 s each on 16 vCPUs (AMD EPYC), summing to 38 s.", "Together these used 44 vCPU-minutes."]}}